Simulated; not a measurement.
{"material": "amorphous Sb₄₄Te₅₆", "family": "selector and phase-change alloys", "design": {"base": "Sb", "second": "Te", "second_percent": 56, "third": null, "third_percent": 0, "fourth": null, "fourth_percent": 0}, "nominal_atomic_percent": {"Sb": 44.0, "Te": 56.0}, "method": "One cell of this glass, which learned potentials quenched from the melt and DFT then relaxed. One cell's values scatter about the glass's. The melts were cooled under a load, which was chosen to bring six trial glasses near their measured densities. So fast a quench leaves more disorder than a real glass has, and the composition may really crystallise or unmix. The cells were relaxed in r²SCAN+rVV10 at one k-point, without spin, first by VASP and then more tightly by our DFT code, which moved this cell's atoms by up to 1.52 Å. The density, the neighbours, the spectrum and HSE06's levels are our DFT code's, of the cells as it left them. The moduli, the formation energy and any dielectric constant are VASP's, of the cells as VASP had left them. A cell counts as relaxed if no force is over 0.15 eV/Å. A learned potential proposes how the ions follow a strain or a field, and directions in which it slides are pinned. That can leave one cell's modulus a fifth too high. The moduli are Voigt's averages, an upper bound. Neighbours are counted within 0.4 Å of the sum of their covalent radii but not across four-membered rings, and their means are over the atoms. The mean bond length averages each kind of bond's median. The formation energy is from the elements' crystals and molecules, whose runs had their own cutoff and k-meshes, with no correction. The electrons' responses are plain r²SCAN's. The spectrum is our DFT code's, of independent electrons on a 2×2×2 mesh, with the empty bands raised by HSE06's shift. Tauc's line is fitted where α is 100,000 to 400,000 per cm. The index is at 1550 nm, from that spectrum alone. The index leaves out the defects' absorption, below the Tauc gap or under 0.25 eV in r²SCAN. A nearly gapless cell's index can be a fifth from the others'. In plain r²SCAN this cell's gap is 0.55 eV at Γ, but 0.33 eV on the spectrum's mesh, so a gap at Γ overstates its band gap.", "check_against_measurements": {"summary": "Against measurements on chalcogenide films and glasses, this method's mean error, and its root-mean-square error in a change, were: density 3% low and 4% (32 cases, and 1 with no value); Young's modulus 14% low and 20% (32 cases); index 7% high and 11% (18 cases); dielectric constant κ 4% high and 24% (8 cases, and 2 with no value); Tauc gap 22% low and 29% (27 cases). Over amorphous materials of all sorts, they were 1% high and 2% for 50 bond lengths, and 1% high and 13% for 53 coordination numbers. Between like materials the Tauc gap did no better than predicting no change. There were too few cases to judge dielectric constant κ. No formation energy or thermal conductivity was compared. The check didn't have our DFT code's relaxation, spectra and levels, so the errors with those are untested.", "properties": {"density": {"bar": "met", "least_change_taken_as_resolved": "10%"}, "Young's modulus": {"bar": "missed, with an error in a change of 20%, against a bar of 13% and 44% for predicting no change", "least_change_taken_as_resolved": "22%"}, "refractive index": {"bar": "missed, with an error in a change of 11%, against a bar of 3.5% and 22% for predicting no change", "least_change_taken_as_resolved": "13%"}, "mean bond length": {"bar": "missed, with an error in a change of 2.7% among films, against a bar of 2% and 22% for predicting no change", "least_change_taken_as_resolved": "4%"}, "mean coordination number": {"bar": "missed, with an error in a change of 13% (15% among films), against a bar of 10% and 69% for predicting no change", "least_change_taken_as_resolved": "17%"}}, "failed": {"Tauc gap, between like materials": "an error in a change of 29%, against a bar of 9% and 24% for predicting no change"}}, "atoms_in_the_cell": {"Sb": 44, "Te": 56}, "density_g_per_cm3": 5.882, "youngs_modulus_gpa": null, "mean_coordination": 2.6, "mean_bond_length_angstrom": 2.892, "formation_energy_ev_per_atom": 0.035, "refractive_index": 5.56, "tauc_gap_ev": null, "bulk_modulus_gpa": null, "shear_modulus_gpa": null, "hse06_gap_between_levels_at_gamma_ev": 0.77, "failures": ["It gave no response to a field. As VASP had left it, its gap in r²SCAN is under 0.25 eV, which is too narrow for a finite field."], "structure_from_the_learned_potential": {"cubic_cell_side_angstrom": 15.03, "positions_angstrom": {"Sb": [[6.94, 1.589, 9.598], [6.39, 2.754, 6.593], [10.639, 14.311, 11.003], [7.986, 2.058, 2.877], [12.463, 1.835, 3.529], [4.692, 7.625, 13.871], [8.912, 12.06, 7.766], [10.039, 3.606, 6.318], [7.373, 14.347, 11.861], [12.033, 7.059, 11.59], [14.682, 10.048, 6.534], [10.124, 5.656, 13.338], [1.277, 6.403, 4.255], [3.328, 2.03, 8.377], [4.579, 11.575, 12.633], [13.216, 12.47, 3.657], [0.36, 2.696, 14.651], [4.732, 2.208, 1.189], [14.346, 5.617, 6.242], [1.671, 3.764, 11.237], [2.112, 0.968, 1.427], [1.908, 13.637, 3.096], [3.106, 6.189, 0.93], [8.56, 1.14, 5.576], [4.677, 0.587, 12.15], [12.169, 14.482, 6.912], [1.055, 12.519, 7.633], [5.359, 13.934, 7.542], [13.057, 3.078, 10.791], [7.24, 7.906, 1.243], [5.294, 6.653, 6.256], [5.53, 12.804, 0.15], [14.413, 8.022, 2.775], [0.884, 9.502, 11.767], [13.443, 11.871, 9.632], [11.751, 8.196, 0.778], [5.59, 10.502, 4.065], [9.153, 14.946, 1.032], [8.838, 6.934, 6.537], [1.107, 6.75, 8.274], [4.363, 1.249, 5.153], [1.233, 2.393, 3.854], [9.664, 10.262, 3.922], [4.629, 8.551, 9.785]], "Te": [[7.515, 1.221, 14.064], [9.401, 14.894, 8.322], [10.736, 11.479, 10.509], [6.519, 12.147, 9.445], [4.804, 3.487, 10.307], [12.903, 0.876, 13.909], [12.691, 7.722, 5.402], [9.356, 8.391, 14.145], [12.058, 5.323, 0.292], [2.996, 3.932, 14.194], [13.235, 14.821, 9.749], [8.934, 3.57, 9.926], [10.522, 2.477, 12.012], [3.626, 11.597, 1.935], [1.066, 1.194, 12.3], [10.812, 13.369, 13.893], [14.358, 4.874, 12.651], [10.797, 8.301, 8.075], [8.426, 12.019, 13.417], [7.449, 9.47, 6.309], [7.01, 6.009, 8.527], [3.158, 6.862, 11.537], [11.423, 11.169, 1.8], [3.201, 14.067, 14.04], [2.18, 8.54, 6.371], [12.594, 2.383, 6.563], [6.417, 9.412, 11.839], [9.414, 7.51, 3.109], [3.798, 3.665, 3.53], [14.078, 8.795, 9.293], [10.509, 3.929, 3.521], [3.138, 4.855, 6.806], [0.638, 2.876, 8.68], [10.943, 14.513, 4.026], [3.5, 12.266, 6.194], [0.481, 10.498, 3.662], [14.926, 14.412, 5.794], [2.751, 10.676, 9.925], [14.911, 12.17, 11.997], [7.361, 13.112, 5.46], [11.141, 1.937, 0.716], [3.269, 14.521, 9.888], [6.853, 4.857, 4.603], [6.428, 5.352, 13.21], [5.754, 0.04, 2.961], [9.573, 8.012, 10.549], [12.979, 9.254, 13.48], [7.572, 11.005, 2.073], [4.799, 7.908, 3.171], [14.771, 4.359, 2.535], [11.899, 11.434, 6.329], [14.672, 13.722, 1.411], [0.758, 7.49, 0.153], [2.682, 10.042, 14.04], [7.08, 5.017, 0.839], [12.162, 5.162, 9.183]]}}, "structure_relaxed_by_dft": {"cubic_cell_side_angstrom": 15.226, "positions_angstrom": {"Sb": [[7.361, 0.769, 9.587], [6.379, 3.252, 6.705], [10.858, 14.528, 11.442], [8.24, 2.764, 3.479], [12.191, 2.051, 3.351], [5.025, 7.734, 13.708], [8.572, 11.707, 7.937], [10.145, 3.591, 7.118], [7.013, 14.36, 11.999], [12.568, 7.476, 11.491], [14.788, 9.998, 6.717], [9.841, 5.607, 12.987], [1.343, 6.644, 3.962], [3.089, 1.721, 8.314], [5.035, 11.848, 13.011], [13.323, 12.709, 4.071], [0.478, 2.994, 14.601], [4.864, 1.873, 1.078], [14.581, 5.407, 5.649], [1.94, 3.881, 11.257], [2.134, 0.893, 1.207], [2.095, 14.208, 3.373], [3.368, 6.338, 0.554], [8.517, 1.463, 6.039], [4.398, 0.635, 12.172], [12.364, 14.698, 7.209], [0.8, 12.353, 8.015], [5.316, 13.939, 7.03], [13.274, 3.211, 10.977], [7.048, 8.257, 1.255], [5.028, 6.976, 6.815], [5.215, 13.61, 0.265], [14.564, 8.355, 2.748], [1.209, 9.465, 12.147], [13.763, 11.932, 10.01], [11.539, 8.173, 0.342], [5.497, 11.073, 3.953], [9.811, 14.013, 0.33], [8.634, 7.138, 6.36], [0.926, 6.15, 8.001], [4.605, 1.514, 5.112], [1.286, 2.605, 3.446], [9.608, 10.75, 3.568], [4.727, 8.788, 9.642]], "Te": [[8.019, 0.635, 14.231], [9.582, 14.42, 8.732], [11.052, 11.743, 11.8], [6.089, 12.29, 9.299], [4.677, 3.083, 10.178], [12.738, 1.77, 14.667], [12.836, 7.503, 4.894], [9.21, 8.277, 13.956], [11.429, 5.312, 0.01], [3.265, 3.947, 14.202], [13.412, 14.804, 10.209], [8.914, 3.025, 10.155], [10.817, 2.556, 12.442], [3.458, 12.113, 1.969], [1.077, 1.393, 12.286], [12.366, 14.272, 14.156], [14.632, 5.037, 12.786], [11.181, 8.605, 7.665], [9.221, 11.66, 14.078], [7.034, 9.46, 6.363], [7.133, 6.151, 8.63], [3.559, 6.899, 11.42], [11.844, 11.368, 1.952], [2.954, 13.801, 13.769], [2.013, 8.453, 6.589], [12.612, 2.314, 7.342], [6.716, 9.751, 11.365], [9.273, 7.941, 3.029], [3.946, 3.699, 3.182], [14.596, 8.67, 9.92], [10.66, 4.308, 4.286], [3.11, 4.781, 6.728], [0.579, 2.942, 8.808], [11.122, 14.93, 4.486], [3.507, 11.99, 6.056], [0.364, 10.769, 4.073], [15.099, 14.51, 6.315], [2.786, 10.776, 10.182], [0.143, 12.144, 12.333], [7.654, 13.123, 5.609], [10.095, 1.976, 1.455], [3.147, 14.594, 9.955], [6.573, 5.484, 4.824], [7.141, 4.781, 13.648], [6.246, 0.282, 3.126], [10.176, 8.513, 10.204], [13.241, 9.399, 13.749], [7.626, 11.516, 1.63], [4.752, 8.395, 3.137], [0.021, 4.674, 2.042], [11.771, 11.373, 6.876], [14.835, 14.043, 2.016], [0.926, 7.545, 15.179], [3.389, 9.958, 14.348], [7.035, 5.305, 1.103], [12.39, 5.303, 9.373]]}}, "structure_as_vasp_had_left_it": {"cubic_cell_side_angstrom": 15.163, "positions_angstrom": {"Sb": [[7.035, 1.287, 9.756], [6.456, 2.998, 6.553], [10.614, 14.33, 11.262], [8.245, 2.244, 2.873], [12.707, 1.79, 3.712], [4.789, 7.749, 13.824], [8.974, 12.026, 8.021], [10.199, 3.628, 6.391], [7.191, 14.645, 12.177], [12.131, 7.16, 11.514], [14.888, 10.079, 6.763], [10.081, 5.681, 13.302], [1.286, 6.536, 4.119], [3.237, 1.761, 8.339], [4.745, 11.699, 12.776], [13.44, 12.626, 3.982], [0.308, 2.917, 14.583], [4.772, 2.184, 1.012], [14.483, 5.547, 5.993], [1.735, 3.919, 11.157], [2.108, 0.967, 1.176], [2.074, 14.031, 3.145], [3.273, 6.288, 0.877], [8.601, 1.334, 5.589], [4.406, 0.781, 12.32], [12.279, 14.543, 7.136], [1.051, 12.589, 7.878], [5.426, 13.956, 7.496], [13.183, 3.094, 10.779], [7.116, 8.138, 1.279], [5.123, 6.815, 6.457], [5.5, 13.121, 0.119], [14.592, 8.349, 2.849], [0.94, 9.497, 11.953], [13.43, 11.742, 9.82], [11.874, 8.132, 0.63], [5.734, 10.774, 4.219], [9.327, 15.156, 0.961], [8.722, 6.99, 6.387], [1.089, 6.344, 8.185], [4.539, 1.407, 5.054], [1.165, 2.437, 3.595], [9.784, 10.401, 3.895], [4.683, 8.725, 9.756]], "Te": [[7.742, 1.446, 14.224], [9.477, 14.826, 8.49], [10.635, 11.493, 10.776], [6.47, 12.239, 9.541], [4.718, 3.256, 10.227], [13.093, 0.995, 13.992], [12.882, 7.789, 5.335], [9.489, 8.318, 14.187], [12.018, 5.319, 0.133], [3.052, 4.086, 14.191], [13.213, 14.747, 10.058], [8.899, 3.389, 10.047], [10.692, 2.426, 12.066], [3.683, 11.942, 2.04], [1.113, 1.374, 12.288], [11.081, 13.434, 14.177], [14.488, 4.974, 12.638], [10.868, 8.308, 7.858], [8.658, 12.124, 13.858], [7.219, 9.41, 6.433], [7.021, 6.082, 8.555], [3.333, 6.898, 11.492], [11.788, 11.137, 2.068], [3.069, 13.939, 13.96], [2.172, 8.498, 6.675], [12.66, 2.328, 6.791], [6.517, 9.404, 11.861], [9.337, 7.642, 3.099], [3.777, 3.654, 3.37], [14.052, 8.721, 9.669], [10.88, 4.005, 3.634], [3.08, 4.767, 6.808], [0.609, 2.747, 8.695], [11.142, 14.639, 4.228], [3.45, 12.253, 6.348], [0.662, 10.702, 4.048], [15.058, 14.538, 6.096], [2.744, 10.766, 10.122], [14.985, 12.142, 12.155], [7.408, 13.138, 5.565], [11.448, 1.927, 0.854], [3.242, 14.604, 10.062], [6.627, 5.14, 4.636], [6.721, 5.475, 13.277], [6.039, 0.239, 2.881], [9.642, 8.016, 10.346], [13.072, 9.231, 13.491], [7.664, 11.294, 2.129], [4.864, 8.138, 3.142], [15.079, 4.568, 2.29], [11.973, 11.501, 6.681], [14.795, 13.874, 1.73], [0.942, 7.741, 0.295], [2.907, 10.082, 14.201], [6.93, 5.271, 0.849], [12.164, 5.188, 9.235]]}}, "notes_on_the_results": {"why_null": "Values of tauc_gap_ev that aren't known to be sound are left out. Values of youngs_modulus_gpa, bulk_modulus_gpa and shear_modulus_gpa that aren't known to be sound are left out."}, "run_times": ["melt and quench on a learned NEP in LAMMPS, and an anneal on PET-MAD-S 1.6, 6 runs (100 atoms): 872 to 1,255 s each on 4 vCPUs (AMD EPYC, Intel Xeon).", "r²SCAN+rVV10 relaxation in our DFT code, 6 runs (100 atoms): 90 to 499 s each on 8 vCPUs (AMD EPYC, Intel Xeon).", "r²SCAN optical spectrum and HSE06 levels in our DFT code, 6 runs (100 atoms): 136 to 537 s each on 16 vCPUs (AMD EPYC, Intel Xeon)."]}